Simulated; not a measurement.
{"formula": "Ra4LuIr3O12", "space_group": "R-3m", "property": "Mössbauer parameters", "of": {"nucleus": "193Ir"}, "method": {"name": "r²SCAN", "program": "dft", "known_error": "These runs use the DFT code's usual PAW data, as the ground state did."}, "notes": ["The hyperfine field rests on the calculated magnetic order, leaves out its orbital and dipolar parts, which can be as large, and isn't given as a value. It has hardly been tested at this nucleus, and may be several times off.", "Spin–orbit coupling is left out, which can move the gradients at and beside Lu and Ir. In our tests it moved some heavy elements' by next to nothing, and Bi's in Bi₂Se₃ by over half.", "The gradients are those of the magnetic state, whose order, uneven filling of the orbitals or slight distortion can give a site a gradient or an asymmetry that the structure's symmetry forbids.", "The gradient at Ir depends on how its open d shell is filled, which spin–orbit coupling, left out here, can change. In our tests on four salts of Fe with nearly degenerate d orbitals, the splittings were mostly 1.6 to 3 times too large.", "The remaining notes are on the crystal's structure and ground state.", "Nearly all the compounds of Ra from which the hull is built are copies of like elements' compounds, so a missing competing phase is likelier than usual.", "Without a U, r²SCAN can turn an insulating oxide or halide with moments into a metal.", "The magnetic orders were compared without spin–orbit coupling, which is strong on Ir, and can change which is lowest.", "r²SCAN can give a metal moments that are too large, or that the real one lacks, and can choose the wrong order."], "values": {"sites": {"Ir1": {"isomer_shift_mm_per_s": -0.8, "quadrupole_splitting_mm_per_s": 4.38, "Vzz_1e21_V_per_m2": 28.4, "asymmetry": 0.0, "Vzz_axis": "along c", "contact_hyperfine_field_T": null}, "Ir2": {"isomer_shift_mm_per_s": -0.58, "quadrupole_splitting_mm_per_s": 1.75, "Vzz_1e21_V_per_m2": 11.3, "asymmetry": 0.01, "Vzz_axis": "along c", "contact_hyperfine_field_T": null}}, "mean_isomer_shift_mm_per_s": -0.65}, "structure": {"cell": {"a": 5.951, "c": 29.287}, "sites": [["Ra", "6c", 0, 0, 0.128], ["Ra", "6c", 0, 0, 0.2876], ["Lu", "3a", 0, 0, 0], ["Ir", "3b", 0, 0, 0.5], ["Ir", "6c", 0, 0, 0.413], ["O", "18h", 0.1539, 0.8461, 0.457], ["O", "18h", 0.1586, 0.8414, 0.6244]], "relaxed_in": "r²SCAN", "starting_structure": "a guess, made by putting other elements into another crystal's structure, with its cell estimated from like compounds, by learned potentials and a fit to DFT's volumes"}, "ground_state": {"method": "r²SCAN", "program": "dft", "energy_above_hull_meV_per_atom": 0, "magnetic_order": "antiferromagnetic"}, "notes_on_the_results": {"notes": ["The parameters are for atoms at rest. Velocities are for the γ ray of 73 keV. The splitting has the sign of eQVzz, for the ground level's tabulated quadrupole moment Q of +751 mb (Stone, IAEA, INDC(NDS)-0833, 2021). A site's number counts its element's sites in the structure's order.", "At Ir1 the calculation gives a contact hyperfine field of zero.", "At Ir2 the calculation gives a contact hyperfine field of size 29.2 T.", "By Löwdin's projections in the DFT code, Ir1's d orbitals hold 7.09 electrons, and dxy + dx²−y² − (dxz + dyz)/2 − dz² is +0.46, with z along the axis of Vzz; Ir2's d orbitals hold 6.95 electrons, and dxy + dx²−y² − (dxz + dyz)/2 − dz² is +0.15, with z along the axis of Vzz. These counts move charge from anions to cations, so they compare only between sites with like neighbours, and to about 0.03 electron. A positive imbalance makes Vzz more positive, but uneven p orbitals, which aren't counted, often outweigh it.", "The isomer shift is against Ir metal, from the density at the nucleus by a straight line that is fitted to the measured shifts of 7 sites. So few sites make the known error itself unsure, and five of them are complex ions, which we calculated in salts of our own choice.", "The remaining notes are on the crystal's structure and ground state.", "The crystal's relaxation began in space group C2/m with 20 atoms in the primitive cell, and ended within 0.03 Å of the higher symmetry of space group R-3m.", "We don't give the band gap with spin–orbit coupling, which is in doubt."]}, "run_times": {"this_property": ["r²SCAN single point with electric field gradients (40 atoms, 200 k-points, spin-polarised): 6.3 min on 16 vCPUs (Intel Xeon).", "r²SCAN single point with electric field gradients on a coarser k-mesh as a check (40 atoms, 98 k-points, spin-polarised): 3.5 min on 16 vCPUs (Intel Xeon).", "r²SCAN single point (40 atoms, 200 k-points, spin-polarised): 2.7 min on 16 vCPUs (AMD EPYC).", "Together these used 3.3 vCPU-hours."]}}